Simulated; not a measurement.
{"property": "capture of carriers at a defect's level", "host": "α-quartz SiO₂", "formula": "SiO2", "space_group": "P3_221", "defect": "a vacancy of Si next to an interstitial Li", "symbol": "v_Si–Li_i", "level": "(0/-1)", "series": ["Capture at the levels of v_Si–Li_i in α-quartz SiO₂", "Capture at the (0/-1) level of v_Si in α-quartz SiO₂, alone and with a neighbouring defect", "Capture at the (0/-1) level of Li_i in α-quartz SiO₂, alone and with a neighbouring defect"], "method": "Every value is calculated by DFT, and not measured, in our plane-wave PAW DFT code. Each is under its method's name: the screened hybrid HSE06; DD-r²SCAN, which is r²SCAN with a share of 1/ε∞ = 0.417 of unscreened exact exchange; the middle-range hybrid HISS; or plain r²SCAN, whose gap is too narrow. The cell has 144 sites, on r²SCAN's lattice, with one mean-value k-point and smooth cutoffs centred on 510 eV (HSE06 and HISS) and 540 eV (DD-r²SCAN and r²SCAN). Each charge's start came from a search of many sites, shapes and spins in r²SCAN and HSE06, on an earlier build. HSE06 relaxed those starts. To find two states that a downhill path joins, one charge's structure is then given the other charge and relaxed. Each method relaxed both states at those spins, and followed each along the line through the minima, with closed shells kept unpolarised. Lower electronic states were searched for at both minima's structures, and not at the other points. The points take a looser SCF tolerance than the default, which moved a test's energy by under 0.2 meV. Where the carrier leaves its orbital on the defect, the difference of the two curves is extended as a straight line. Levels have Kumagai and Oba's correction (Phys. Rev. B 89, 195205), and count from that method's own band edges. The ions beyond the cell are added, as a second vibration that a point charge displaces, to the relaxation energies, Huang–Rhys factors, light, barriers and cross-sections. Cross-sections follow Alkauskas, Yan and Van de Walle (Phys. Rev. B 90, 075202), on each method's anharmonic curves. All take HSE06's electron–phonon coupling with the bands within 26 meV of the edge, uncorrected for the cell's charge, and a point charge's Sommerfeld factor at HSE06's harmonic mean mass. That analysis is by our own code. There is no spin–orbit coupling, dispersion term, vibrational entropy or narrowing of the gap by vibrations.", "lab_check": {"result": "This kind missed most of the marks that were set before it was compared with measurements. Only its levels passed. The figures are HSE06's, mostly for Si, Ge and GaN, and no gate oxide or silicon nitride was checked.", "levels": "Passed in HSE06 and DD-r²SCAN, and missed in the other two. 55 of 57 were found, and missed by 0.13 eV on average (10% of the gap), and by up to 0.67. DD-r²SCAN's missed by 0.13, HISS's by 0.18 and r²SCAN's by 0.28. Differences within a host missed by 0.14 eV, which is 90% of their mean size, though those over 0.2 eV had the right sign in 93% of pairs. The only three in oxides (Ga₂O₃ and ZnO) were all about 0.4 eV too shallow (34 to 71% of their depth). HSE06's gaps of GaN and AlN are 8% too narrow, and the other hybrids' 5 to 16% too wide. Oxides' gaps may be further off.", "relaxation_energies": "Missed. 20 were too large by 0.17 eV on average (53% of the measured mean), as an offset and not a factor, and the other hybrids' were larger still. In GaN about 0.07 eV of that comes from how the measured ones are defined. Changes within a host were good to 28%, and those over 0.1 eV had the right sign in 96% of pairs. Ten phonon energies were 37% too low, largely as they leave out the ions beyond the cell.", "light": "Missed. All 16 energies were too low, by 0.45 eV on average (17%; DD-r²SCAN's missed by 12% and HISS's by 11%) and by up to 1.3 in ZnO, though changes over 0.2 eV within a host all had the right sign. Ten widths in GaN were within 11% on average, but their order was unreliable.", "cross_sections": "Missed badly. 30 of 44 got a value. The 16 that release under three times their relaxation energy were off by a median factor of 10, and by up to 10⁵. The other 14 were off by a median factor of about 6,000, and by up to 10¹⁰ or more, nearly all too low, as were all 7 at attractive centres.", "barriers": "Missed. The cross-sections' own had a value for only 11, which missed by 0.02 eV on average, or as much as their size. Of the 16 classical barriers on the curves, 8 were under 0.1 eV, and the rest were 0.12 to 2.3 eV. So a high barrier or a small cross-section here doesn't show that the real capture is slow."}, "known_error": "A random sample, of 69 levels of 25 defects, was repeated in HSE06 in a cell about twice as large, at one k-point. In gaps over 2 eV the levels moved by 0.3% of the gap on average, the relaxation energies by 1.5% of their mean and the barriers by 5% of theirs. In narrower gaps those were 1.3%, 7% and 27%, the last mostly in a few cases. Cross-sections typically moved under twofold, but at worst by over 10⁵ (in Ge). By the later, fuller set of those repeats, about one in nine distances between the minima, and one in seven Huang–Rhys factors, moved by 10% or more. Searching 26 crossings in all coordinates changed their barriers by about 20% of their mean, and lowered 5 by over 0.1 eV. In a small cell, VASP's HSE06 repeated 172 sums of the two relaxation energies to 0.3% of their mean in the wider gaps, and to 0.5% in the narrower. In one more it ended in another electronic state, and was 55% higher. A barrier that rests on an extended curve is rough. Searching 61 defects again, with three times the random moves, found a lower state at 7 of their 183 stable charges (4%).", "definitions": "Q is the mass-weighted distance along the straight line from the higher charge's minimum (x = 0) to the lower's (x = 1). A charge's relaxation energy is its energy at the other's structure above its own minimum. Its phonon energy is from the cell's curvature along Q about that minimum, and its Huang–Rhys factor counts the phonons in its relaxation. A barrier on the curves is the least classical energy at which the two states meet, with the carrier at its band's edge. Tunnelling or a crossing off the line can make a real activation energy far lower, and a repulsive centre's field adds to it. Marcus's is (released − λ)²/4λ, for the mean relaxation energy λ, where the two are within twofold. A capture is inverted if it releases more than the final charge's relaxation energy. Light's energies are vertical ones, between the level and that band's edge. They're given where they lie in the gap and both charges keep the carrier on the defect, and don't show that it glows. A width is at half height, for a Gaussian. It takes one vibration along the line for all those in the cell, and so is narrower than they would give wherever soft and stiff ones both take part. A cross-section is for direct capture by many phonons alone, into one final structure, and is the coefficient over √(3kT/m), with the density-of-states mass. It leaves out capture through excited or hydrogen-like states, other vibrations, Auger capture and light, so a real one can be far larger. The carrier is taken to be in its band, though many oxides trap holes by themselves. A host's atom between the sites, with an empty site beside it, has sometimes just swung aside by about 1 Å, with its bonds whole. A small v is a vacancy.", "notes_with_values_in_HSE06_unless_they_name_another_method": ["Some of these results are doubtful; see the notes after them."], "band_gap_eV": {"HSE06": 7.82, "DD-r²SCAN": 10.58, "HISS": 8.97, "r²SCAN": 6.61}, "level_above_valence_band_eV": {"HSE06": 2.62, "DD-r²SCAN": 4.48, "HISS": 3.33, "r²SCAN": 1.93}, "distance_between_the_minima_u½Å": {"HSE06": 2.62, "DD-r²SCAN": 2.68, "HISS": 2.69, "r²SCAN": 2.61}, "longest_move_of_an_atom_Å": {"HSE06": 0.58, "DD-r²SCAN": 0.63, "HISS": 0.62, "r²SCAN": 0.37}, "part_of_each_relaxation_energy_from_ions_beyond_the_cell_eV": 0.33, "states": [{"charge": 0, "net_spin_μB": 1, "structure_in_HSE06": "One O lies between the sites, with 1 O at 1.44 Å, 1 Si at 1.70 Å and 1 Li at 1.96 Å. One O lies between the sites, with 2 Si at 1.62 to 1.64 Å. One Li lies 0.98 Å from a 4-fold site of Si, with 3 O at 1.70 to 1.96 Å. A 2-fold site of O is empty, 1.24 Å from the O, 1.70 Å from the O and 1.51 Å from the Li. A 2-fold site of O is empty, 3.54 Å from the O, 1.00 Å from the O and 3.90 Å from the Li. The two empty sites are 2.62 Å apart.", "relaxation_energy_eV": {"HSE06": 1.04, "DD-r²SCAN": 1.47, "HISS": 1.43, "r²SCAN": 0.86}, "phonon_energy_meV": {"HSE06": 34, "DD-r²SCAN": 37, "HISS": 37, "r²SCAN": 27}, "Huang_Rhys_factor": {"HSE06": 23.0, "DD-r²SCAN": 34.0, "HISS": 33.0, "r²SCAN": 22.0}}, {"charge": -1, "net_spin_μB": 0, "structure_in_HSE06": "One O lies between the sites, with 1 O at 1.44 Å, 1 Si at 1.70 Å and 1 Li at 1.95 Å. One Li lies 0.54 Å from a 4-fold site of Si, with 4 O at 1.72 to 2.25 Å. A 2-fold site of O is empty, 1.31 Å from the O and 1.75 Å from the Li. Those two atoms are 1.95 Å apart.", "relaxation_energy_eV": {"HSE06": 1.48, "DD-r²SCAN": 1.61, "HISS": 1.6, "r²SCAN": 0.93}, "phonon_energy_meV": {"HSE06": 39, "DD-r²SCAN": 40, "HISS": 39, "r²SCAN": 28}, "Huang_Rhys_factor": {"HSE06": 33.0, "DD-r²SCAN": 34.0, "HISS": 35.0, "r²SCAN": 24.0}}], "electron_capture": {"reaction": "v_Si–Li_i(0) + e⁻ → v_Si–Li_i(-1)", "centre": "neutral", "energy_released_eV": {"HSE06": 5.21, "DD-r²SCAN": 6.1, "HISS": 5.65, "r²SCAN": 4.67}, "barrier_rests_on_an_extended_curve_in": "r²SCAN", "barrier_on_the_curves_eV": {"DD-r²SCAN": "over 2.5", "HISS": "over 2.5", "r²SCAN": "over 2.5"}, "Marcus's_barrier_eV": {"HSE06": "over 2.5", "DD-r²SCAN": "over 2.5", "HISS": "over 2.5", "r²SCAN": "over 2.5"}, "emitted_light_eV": {"HSE06": 3.72, "DD-r²SCAN": 4.49, "HISS": 4.05, "r²SCAN": 3.74}, "its_width_at_0_K_eV": {"HSE06": 0.69, "DD-r²SCAN": 0.71, "HISS": 0.7, "r²SCAN": 0.57}, "absorbed_light_that_frees_the_carrier_eV": {"HSE06": 6.25, "DD-r²SCAN": 7.57, "HISS": 7.07, "r²SCAN": 5.53}, "doubts_on_the_cross_section": "In HSE06 the capture releases over three times its relaxation energy, where one vibration gives far too little, and other routes usually take over.", "direct_multiphonon_cross_section_at_300_K_cm²": {"HSE06": "under 1e-24", "DD-r²SCAN": "under 1e-24", "HISS": "under 1e-24"}, "in_HSE06": {"coupling_eV_per_u½Å": 0.02, "coupling_taken_at": "v_Si–Li_i(-1)", "Sommerfeld_factor_at_300_K": 1.0}}, "hole_capture": {"reaction": "v_Si–Li_i(-1) + h⁺ → v_Si–Li_i(0)", "centre": "attractive", "energy_released_eV": {"HSE06": 2.62, "DD-r²SCAN": 4.48, "HISS": 3.33, "r²SCAN": 1.93}, "barrier_rests_on_an_extended_curve_in": "HSE06, DD-r²SCAN, HISS and r²SCAN", "Marcus's_barrier_eV": {"HSE06": 0.36, "DD-r²SCAN": 1.4, "HISS": 0.54, "r²SCAN": 0.3}, "emitted_light_eV": {"HSE06": 1.57, "DD-r²SCAN": 3.01, "HISS": 1.9, "r²SCAN": 1.08}, "its_width_at_0_K_eV": {"HSE06": 0.54, "DD-r²SCAN": 0.66, "HISS": 0.6, "r²SCAN": 0.54}, "absorbed_light_that_frees_the_carrier_eV": {"HSE06": 4.1, "DD-r²SCAN": 6.09, "HISS": 4.93, "r²SCAN": 2.87}, "doubts_on_the_cross_section": "With the coupling at v_Si–Li_i(-1) instead, HSE06 gives 1.4e-20 cm². An attractive centre often captures much faster through its hydrogen-like states.", "direct_multiphonon_cross_section_at_300_K_cm²": {"HSE06": 2.8e-19, "DD-r²SCAN": "under 1e-24", "HISS": 4.8e-20}, "in_HSE06": {"coupling_eV_per_u½Å": 0.0078, "coupling_taken_at": "v_Si–Li_i(0)", "Sommerfeld_factor_at_300_K": 63.0, "coefficient_at_300_K_cm³_per_s": 1.6e-12, "cross_section_cm²": {"150 K": 3.7e-19, "450 K": 3.5e-19}, "its_activation_energy_near_300_K_eV": 0.0}}, "agreement_between_methods": {"the_level_lies": {"in the gap's lower half": "HSE06, DD-r²SCAN, HISS and r²SCAN"}, "the_lower_barrier_on_the_curves_is": {"the hole's": "HSE06, DD-r²SCAN, HISS and r²SCAN"}, "the_electron's_capture_is": {"inverted": "HSE06, DD-r²SCAN, HISS and r²SCAN"}, "the_hole's_capture_is": {"inverted": "HSE06, DD-r²SCAN, HISS and r²SCAN"}, "range_of_λ_among_the_hybrids_as_percent_of_its_mean": 19}, "atoms_in_HSE06": {"orbital_that_takes_the_carrier": "By Löwdin's projections at x = 0.4 and one k-point, which can make like atoms differ, it has 77% on O6 (mostly p), 7% on O4 (mostly p) and 5% on O8 (mostly p), and 1% on the half of the atoms that is furthest from the defect.", "bonds_and_near_distances_that_change_most_Å_from_0_to_-1": ["O3–Li1 2.585 → 2.249", "O6–Li1 1.925 → 1.719", "O6–Si3 1.658 → 1.537", "O8–Si3 1.601 → 1.651", "Si3–O7 1.598 → 1.646", "Si3–O9 1.593 → 1.636"], "columns": "atom | place at x = 0, in Å from the defect's middle | move to x = 1, in Å | moments at x = 0 and 1, in μB | Bader charges likewise", "nearest_atoms": ["Li1 | -1.31 -0.52 1.21 | -0.49 0.28 -0.09 | 0.01 0.00 | 0.90 0.89", "O1 | -1.44 -0.16 -0.71 | -0.03 -0.02 -0.09 | 0.00 0.00 | -0.87 -0.86", "O2 | 1.17 0.34 -0.02 | 0.02 0.02 -0.03 | 0.00 0.00 | -1.68 -1.68", "Si1 | 2.65 0.08 0.63 | -0.01 -0.01 0.00 | 0.00 0.00 | 3.35 3.35", "O3 | -2.51 0.81 -0.66 | -0.02 -0.02 -0.08 | 0.02 0.00 | -0.80 -0.82", "Si2 | 0.10 0.31 -1.24 | -0.01 0.00 0.00 | 0.00 0.00 | 3.33 3.33", "O4 | -2.51 -1.71 1.29 | -0.08 -0.06 -0.12 | 0.01 0.00 | -1.63 -1.64", "O5 | 3.84 -0.04 -0.44 | 0.01 -0.03 0.01 | 0.00 0.00 | -1.68 -1.68", "O6 | -1.79 1.18 2.00 | -0.07 -0.01 0.12 | 0.84 0.00 | -0.90 -1.64", "Si3 | -0.84 2.42 2.56 | -0.07 -0.12 -0.01 | 0.04 0.00 | 3.33 3.32", "O8 | 0.05 1.71 3.68 | 0.11 0.12 0.02 | 0.05 0.00 | -1.65 -1.68", "O9 | -1.74 3.58 3.19 | 0.05 0.03 -0.03 | 0.00 0.00 | -1.68 -1.69"]}, "curves_in_HSE06": {"columns": "x | Q in u½Å | the cell's energy in eV above its own minimum, of v_Si–Li_i(0) | of v_Si–Li_i(-1). Brackets mark a point that the curve leaves out, as one charge's electrons are changing their state there or before it, and a dash one that wasn't obtained.", "points": ["-1.56 | -4.09 | 2.609 | 7.050", "-1.16 | -3.03 | 1.406 | 5.065", "-0.77 | -2.01 | 0.607 | 3.453", "-0.39 | -1.01 | 0.152 | 2.168", "0.00 | 0.00 | 0.000 | 1.150", "0.20 | 0.52 | 0.038 | 0.745", "0.40 | 1.05 | 0.145 | 0.424", "0.60 | 1.57 | 0.301 | 0.191", "0.80 | 2.09 | 0.491 | 0.048", "1.00 | 2.62 | 0.713 | 0.000", "1.34 | 3.51 | 1.169 | 0.145", "1.69 | 4.43 | (1.759) | 0.606", "2.05 | 5.36 | – | 1.405", "2.42 | 6.33 | – | 2.603"]}, "host_crystal": {"primitive_cell_Å": ["4.9192 0.0000 0.0000", "-2.4596 4.2602 0.0000", "0.0000 0.0000 5.4160"], "supercell_matrix": [[-2, 1, 0], [-2, -3, 0], [2, 1, 2]], "nearest_image_Å": 13, "means_over_directions_in_r²SCAN": {"optical_permittivity": 2.4, "static_permittivity": 4.5, "mean_longitudinal_optical_phonon_meV": 124}, "masses_of_one_band_and_valley_in_HSE06": {"electron": {"density_of_states": 0.49, "harmonic_mean": 0.49}, "hole": {"density_of_states": 4.2, "harmonic_mean": 3.0}}}, "notes_on_the_results": {"notes_with_values_in_HSE06_unless_they_name_another_method": ["In HSE06 the carrier moves to other atoms on the way to the valence band, and the curves follow it. Its first orbital might give a lower barrier.", "In DD-r²SCAN and HISS an atom moves by over 0.6 Å, so one straight vibration describes the change only roughly.", "In r²SCAN an atom ended over 0.25 Å from its start, so the values are for another structure than HSE06's.", "A level that involves a strongly relaxed state can depend on the cell. "]}, "run_times": ["HSE06 relaxation and search for lower electronic states in our DFT code, 3 runs (144 atoms): 21 to 26 s each on one H100.", "HSE06 in our DFT code: both charges' relaxations, the points of both curves, and the searches for lower electronic states (144 atoms): 131 s on one H100.", "HSE06 relaxation of the perfect supercell, and band edges in the primitive cell, in our DFT code (144 atoms): 15 s on one H200.", "HSE06 electron–phonon couplings with the band edges in our DFT code (144 atoms): 132 s on one H100.", "DD-r²SCAN in our DFT code: both charges' relaxations, the points of both curves, and the searches for lower electronic states (144 atoms): 226 s on one H100.", "DD-r²SCAN relaxation of the perfect supercell, and band edges in the primitive cell, in our DFT code (144 atoms): 14 s on one H200.", "HISS in our DFT code: both charges' relaxations, the points of both curves, and the searches for lower electronic states (144 atoms): 199 s on one H100.", "HISS relaxation of the perfect supercell, and band edges in the primitive cell, in our DFT code (144 atoms): 24 s on one H200.", "r²SCAN in our DFT code: both charges' relaxations, the points of both curves, and the searches for lower electronic states (144 atoms): 594 s on 32 vCPUs (Intel Xeon 6975P-C).", "r²SCAN relaxation of the perfect supercell, and band edges in the primitive cell, in our DFT code (144 atoms): 10 s on 32 vCPUs (AMD EPYC)."]}